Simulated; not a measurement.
{"material": "amorphous Fe₇₁B₂₂C₇", "nominal_atomic_percent": {"B": 22.0, "C": 7.0, "Fe": 71.0}, "how_its_cells_were_made": "The learned potential PET-OMat-S 1.0 cooled 4 melts of about 100 atoms (starting temperature 2400 to 2500 K) at 66 to 69 K/ps, with its pressure corrected to DFT's, to 45% of their starting temperature, and then to 300 K in a few ps. VASP, in r²SCAN at one k-point, with collinear spin from a ferromagnetic start, then relaxed each glass's atoms and volume at 0 K. So fast a quench leaves more disorder than a real glass has, and the composition may really crystallise or unmix.", "cell": "Number 3 of 4. One cell's values scatter about the glass's.", "atoms_in_the_cell": {"B": 22, "C": 7, "Fe": 71}, "structure": {"method": "A learned potential's quench, relaxed in r²SCAN by VASP.", "cubic_cell_side_angstrom": 9.968, "positions_angstrom": {"B": [[3.51, 8.34, 7.04], [5.4, 1.13, 6.17], [3.76, 7.84, 8.78], [3.92, 8.33, 1.84], [8.39, 0.57, 5.01], [7.37, 7.68, 2.66], [5.38, 2.41, 4.97], [6.57, 9.26, 2.91], [0.86, 0.03, 6.74], [6.88, 3.04, 3.9], [8.24, 2.55, 9.14], [2.63, 0.82, 9.71], [6.28, 5.1, 0.68], [2.42, 2.68, 5.6], [0.67, 7.88, 9.47], [6.08, 8.17, 6.41], [5.79, 0.61, 0.01], [3.09, 2.68, 2.35], [1.74, 5.9, 6.1], [7.93, 9.29, 8.33], [9.81, 1.83, 9.54], [7.03, 3.25, 7.99]], "C": [[1.8, 4.29, 9.92], [4.76, 5.8, 3.86], [0.27, 6.05, 2.32], [3.16, 2.51, 6.99], [0.34, 9.95, 2.01], [5.2, 5.06, 6.67], [0.67, 8.1, 4.24]], "Fe": [[2.83, 0.52, 6.19], [9.39, 8.88, 5.5], [4.66, 9.16, 5.37], [2.16, 9.29, 8.32], [7.17, 5.09, 6.98], [3.14, 5.65, 9.48], [0.23, 1.82, 5.76], [9.81, 3.84, 0.05], [6.22, 6.52, 5.21], [4.93, 6.83, 7.43], [8.17, 4.58, 4.77], [6.06, 2.81, 9.95], [9.3, 6.14, 8.6], [0.62, 8.02, 2.09], [5.57, 4.33, 4.93], [6.85, 1.28, 1.94], [1.75, 2.46, 0.63], [7.1, 9.87, 6.49], [5.33, 4.81, 8.75], [4.27, 4.25, 1.21], [1.4, 6.29, 4.02], [1.87, 4.5, 2.04], [5.23, 7.68, 3.27], [7.61, 3.62, 1.79], [5.18, 2.78, 2.85], [1.25, 4.63, 7.98], [8.76, 2.21, 3.83], [4.76, 0.07, 2.5], [4.25, 1.0, 8.18], [1.75, 8.18, 5.87], [5.78, 8.87, 8.47], [8.36, 6.06, 1.33], [4.1, 9.4, 0.15], [3.38, 4.18, 3.95], [4.91, 6.87, 0.53], [1.9, 6.92, 7.93], [0.84, 4.17, 5.2], [3.58, 6.61, 5.25], [6.65, 1.28, 8.17], [8.58, 9.64, 2.89], [6.37, 5.6, 2.73], [6.88, 6.74, 9.21], [7.75, 4.53, 9.37], [7.79, 7.53, 7.16], [1.48, 1.74, 8.05], [0.62, 0.0, 0.11], [0.82, 0.14, 3.96], [7.26, 8.49, 4.64], [5.17, 3.05, 7.05], [2.79, 8.61, 3.66], [2.27, 0.45, 1.95], [6.48, 8.72, 0.99], [1.44, 2.47, 3.58], [4.17, 1.73, 0.86], [3.36, 3.18, 8.91], [8.02, 0.61, 0.02], [9.17, 3.56, 7.3], [9.61, 6.21, 6.17], [6.41, 0.82, 4.28], [9.13, 0.96, 7.71], [2.43, 7.83, 0.5], [0.87, 6.01, 0.47], [9.64, 1.75, 1.73], [3.38, 6.35, 2.45], [9.82, 8.55, 7.79], [3.6, 1.38, 4.08], [3.28, 4.56, 6.62], [9.64, 4.32, 2.91], [8.99, 6.86, 3.75], [7.42, 2.44, 5.95], [8.64, 8.19, 0.07]]}}, "density": {"method": "The volume that VASP's r²SCAN gave after the learned potential's quench.", "known_error": "Against 31 measured amorphous metals it was 3% high on average, and its root-mean-square error in a change was 9%.", "g_per_cm3": 7.19}}